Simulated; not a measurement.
{"formula": "EuCr(PO4)2", "space_group": "C2/c", "property": "plasma frequency and Fermi velocity", "method": {"name": "r²SCAN+U (U = 1 eV on Cr)", "program": "The DFT code and BoltzTraP2 26.3.1", "known_error": "In our tests on 28 metals, its plasma frequencies missed the measured ones by 13% in the median and were mostly too high, most of all in the magnets Fe and FeSn, at 1.7 and 2.6 times the measured."}, "notes": ["BoltzTraP2 interpolated the bands from 1566 irreducible k-points. The sums over the Fermi surface are at 300 K, without spin–orbit coupling. The plasma frequency is Drude's, unscreened. All electrons are taken to have one mean free path λ, which isn't calculated. Correlations that make electrons heavier are left out.", "These figures depend on the U, and this method can leave a real Mott insulator metallic.", "These are the figures of the magnetic order that is given, and can change much with that order.", "The remaining notes are on the crystal's structure and ground state.", "r²SCAN can make the volume of a compound of divalent Eu 5% too small. It also binds trivalent Eu too weakly, by about 0.6 eV for each Eu atom beyond its usual error, in our test against measurement.", "r²SCAN+U can choose the wrong magnetic order, or give one to a crystal that really has none."], "caution": "Some of these results are doubtful; see the notes after them.", "structure": {"cell": {"a": 15.719, "b": 5.165, "c": 7.923, "beta": 116.97}, "sites": [["Eu", "4e", 0, 0.6665, 0.25], ["Cr", "4c", 0.25, 0.25, 0], ["P", "8f", 0.1405, 0.2315, 0.2571], ["O", "8f", 0.0419, 0.2826, 0.0922], ["O", "8f", 0.136, 0.0312, 0.8487], ["O", "8f", 0.1567, 0.4568, 0.3994], ["O", "8f", 0.2228, 0.223, 0.2085]], "relaxed_in": "r²SCAN+U (U = 1 eV on Cr)", "starting_structure": "a guess, made by putting other elements into another crystal's structure, and relaxing or resizing it with learned potentials"}, "values": {"plasma_frequency_eV": 0.55, "rms_fermi_velocity_1e5_m_per_s": 0.51, "resistivity_times_mean_free_path_1e-16_ohm_m2": 109, "lowest_plasma_frequency_eV": 0.23, "highest_plasma_frequency_eV": 0.69, "resistivity_times_mean_free_path_along_best_axis_1e-16_ohm_m2": 75.8, "resistivity_times_mean_free_path_along_worst_axis_1e-16_ohm_m2": 487, "spin_polarisation_of_current_percent": 100}, "ground_state": {"method": "r²SCAN+U", "program": "dft", "energy_above_hull_meV_per_atom": 2, "magnetic_order": "ferromagnetic", "kind_of_order_is_decided_in_this_method": false}, "notes_on_the_results": {"notes": ["The plasma frequency is 0.69 eV at 6° from c, 0.60 along b and 0.23 at 6° from the normal to the bc plane, with a root mean square of 0.55.", "The resistivity times λ is 75.8 × 10⁻¹⁶ Ω m² at 6° from c, 81.8 along b and 487 at 6° from the normal to the bc plane, with a harmonic mean of 109.", "The mean plasma frequency is 0.55 eV for the majority spin and 0.00 eV for the minority spin, which add in squares. In these sums the two spins have 0.53 and 0.00 states per eV and atom. With one relaxation time, the current's spin polarisation is 100%, in favour of the majority spin.", "r²SCAN+U puts europium's filled 4f states too high, so the real crystal may be a semiconductor, with no Fermi surface.", "The remaining notes are on the crystal's structure and ground state.", "Its Eu has a moment of about 6 μB, which marks it as trivalent, or nearly so. The real trivalent ion has no moment in its ground state, since its orbital moment, which is left out here, cancels its spin. r²SCAN+U also puts its one empty majority-spin 4f level at or just above the Fermi level, which closes any real gap or makes it far too narrow.", "The magnetic order is undecided, since the lowest states are too close to rank with confidence.", "The ground state's Fermi level lies about 0.3 eV below a gap of about 2.7 eV, with 2 holes between them for every 24 atoms. r²SCAN puts europium's filled 4f states too high, which often closes a gap, and then makes its magnetic order unreliable. In that functional the crystal's electrons nearly fill whole bands, so the real one may well be a semiconductor."]}, "run_times": {"this_property": ["r²SCAN+U single point with band energies, 11 runs (24 atoms, 320 k-points, spin-polarised): from 59 s (bands at 392 k-points) to 4.3 min (bands at 320 k-points) on 16 vCPUs, summing to 25 min.", "BoltzTraP2, band interpolation and Boltzmann transport, 4 runs (24 atoms, 7 bands): from 3 s (80 irreducible k-points) to 11 s (1,566 irreducible k-points) on 4 vCPUs (AMD EPYC), summing to 21 s.", "Together these used 6.7 vCPU-hours."]}}